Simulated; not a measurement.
{"formula": "In2(CN2)3", "space_group": "R-3c", "property": "point defect", "of": {"defect": "Sm on In's site"}, "method": {"name": "HSE06 supercell at one k-point, with the atoms held where r²SCAN left them after a search in PBEsol, and corrected for its size, with the 4f electrons of Sm held in the core, as many as Sm³⁺ has", "program": "VASP 6.6.1, with our DFT code for the band gap and the permittivities, and pydefect 0.10.1 for the correction", "known_error": "This sort of defect wasn't checked systematically, but donors' levels deeper than 0.1 eV were 0.3 eV from measured ones on average, and anion vacancies' 0.5 eV; any level at which the 4f shell of Sm gains or loses an electron is missing, and so is any charge that needs one."}, "notes": ["Charges from +2 to −2 were calculated, in a supercell of 66 atoms whose images lie 10.3 Å apart. There, at one mean-value k-point, away from Γ, VASP relaxed twelve defect structures with PBEsol, and then, with r²SCAN, the best at each charge that the defect held. A relaxation stops, often at its first step in the second functional, once it is predicted to gain under 4 meV more in the first or 8 meV in the second, and that gain is counted. One that runs out of steps may have up to 50 meV left. The size correction (after Kumagai and Oba) uses a static permittivity of 6.3 to 14.2 by axis.", "The 4f electrons of Sm are held in the core, so any band edge, level or trapping that they would bring is left out.", "An electron that might trap itself beside it wasn't sought. Only the nearest neighbours are listed, so longer bonds may be left out.", "The remaining notes are on the crystal's structure and ground state.", "The gap in r²SCAN is typically 20 to 30% too narrow, by our tests."], "caution": "Some of these results are doubtful; see the notes after them.", "structure": {"cell": {"a": 6.094, "c": 28.914}, "sites": [["In", "12c", 0, 0, 0.1638], ["C", "18e", 0.303, 0, 0.25], ["N", "36f", 0.0047, 0.3987, 0.9574]], "relaxed_in": "r²SCAN", "starting_structure": "a calculated one from the Alexandria database"}, "values": {"host_band_gap_eV": 3.37, "stable_charges": [0], "further_charges_may_be_stable": true, "transition_levels": []}, "ground_state": {"method": "r²SCAN", "program": "our DFT code", "energy_above_hull_meV_per_atom": 0, "magnetic_order": "none"}, "notes_on_the_results": {"notes": ["VASP then ran HSE06 on two of the defect's structures and on the perfect cell, with the atoms held. Those are the states that were stable in r²SCAN or might become so, and the hybrid hasn't tested any other charge. The valence-band top is the perfect cell's highest level, moved by r²SCAN's step from its k-point to the true top, and the gap of 3.4 eV is HSE06's by our DFT code.", "The study in r²SCAN has these doubts. A hole traps itself beside it by 0.24 eV, and in the perfect crystal by 0.27 eV, so the defect hardly binds it, and the energy and levels at a charge of +1 aren't counted. The hybrid ran only on its structures, so a level beside a charge of +1 isn't settled here either.", "The defect is neutral at every Fermi level, with no level found in the gap. No positive state was found to be stable in the gap (though the crossing (+1/0) lies only 0.18 eV inside the valence band). No negative state was found to be stable in the gap.", "Counting from the valence-band top, the study from r²SCAN's energies, in the same gap, has (+1/0) at 0.24 eV. That study's energy at a charge of +1 isn't plain r²SCAN's, whose self-interaction tends to spread a carrier. The trapped hole's energy is taken from its orbital, as calculated in the same structure without that carrier. Not all of that study's levels are settled.", "At a charge of 0, it has 6 N at 2.36 to 2.42 Å, where In had 6 N at 2.21 to 2.27 Å.", "HSE06 often makes so wide a gap too narrow, by a few tenths of an eV or, in the widest, by over 2 eV, so levels may lie further from one edge or both than is given, and one just inside the true gap may be missed."]}, "run_times": {"this_property": ["Our DFT code, r²SCAN single point (22 atoms, 32 k-points): 6 s on 4 vCPUs (Intel Xeon Platinum 8375C).", "Our DFT code, HSE06 single point with band energies (22 atoms, 32 k-points, bands at 1 k-point): 28 s on 16 vCPUs (AMD EPYC).", "Our DFT code, r²SCAN single point with band energies (22 atoms, 64 k-points, bands at 4 k-points): 2 s on one H100 GPU.", "Our DFT code, r²SCAN DFPT Γ-point phonons, permittivity and Born charges with their ground state (22 atoms, 49 k-points, further k-points of its own for the field's response): 2.1 min on 4 vCPUs (AMD EPYC).", "pydefect, finite-size charge corrections, 14 runs: 2 to 7 s each on 4 vCPUs, summing to 45 s.", "Its runs, timed or not, include those on the perfect crystal, and the semilocal search for the defect's structures."]}}